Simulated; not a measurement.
{"formula": "Rb2UF6", "space_group": "Cmcm", "property": "refractive index and optical absorption", "method": {"name": "r²SCAN+U by independent particles, moved to HSE06's gap, without excitons, local fields, phonons or spin–orbit coupling", "program": "dft", "known_error": "We have no test on magnets, and in our tests on 54 other crystals with direct gaps over 1.2 eV, it missed the refractive index measured below the gap by 3% on average."}, "notes": ["Spin–orbit coupling, which is left out, splits a partly filled f shell, and may change the gap and this spectrum markedly.", "The onsets share the error of HSE06's gap. We have no test on such magnets, and in our tests on four magnetic dioxides of actinides HSE06 missed the measured gap by 0.3 eV on average.", "Coordinates of k are in the reciprocal axes of the conventional cell.", "The remaining notes are on the crystal's structure and ground state.", "A real form can lie above another if it is made at high pressure or temperature. DFT can also misrank two forms, as r²SCAN puts rutile above anatase, and hcp Co above bcc.", "The ground state's moments on uranium are the spins alone, without the orbital moments that spin–orbit coupling brings. The real moments on uranium, and their order, may be quite different, or they may vanish.", "In our tests on UO₂, CeO₂ and CeF₃, the gap in r²SCAN+U was about 1 to 3 eV too narrow (against the measured gaps in Chen and Kaltsoyannis, J. Phys. Chem. C 126, 11426, 2022; Lukens et al., Chemical Science, 2023; and Itoh et al., Journal of Luminescence, 2009).", "With spin–orbit coupling a gap in r²SCAN+U is usually too narrow, so it needn't be nearer the real one than the gap without.", "r²SCAN+U can choose the wrong magnetic order, or give one to a crystal that really has none."], "caution": "The crystal's structure or ground state is in some doubt; see the notes after the results.", "values": {"refractive_index_at_long_wavelengths": 1.52, "electronic_permittivity": 2.31, "refractive_index_at_589_nm": 1.53, "refractive_index_at_589_nm_by_polarisation": {"along a": 1.53, "along b": 1.53, "along c": 1.52}, "birefringence_at_long_wavelengths": 0.012, "birefringence_at_589_nm": 0.01, "abbe_number": 63, "onset_of_direct_absorption_at_1_per_μm_eV": 3.48, "onset_above_band_gap_eV": 0.05, "onset_of_direct_absorption_at_10_per_μm_eV": 6.94, "direct_absorption_at_589_nm_per_μm": 0, "efficiency_of_an_ideal_solar_cell_0.5_μm_thick_by_direct_absorption_percent": 0.6}, "measured": ["Measured on Rb2UF6 (phase not stated): refractive index 1.473 (least principal value).", "Measured on Rb2UF6 (phase not stated): refractive index 1.487 (greatest principal value).", "Measured on Rb2UF6 (phase not stated): refractive index 1.477 (middle principal value)."], "structure": {"cell": {"a": 6.961, "b": 12.165, "c": 7.52}, "sites": [["Rb", "8f", 0, 0.1564, 0.0009], ["U", "4c", 0, 0.4476, 0.25], ["F", "8f", 0, 0.3984, 0.5437], ["F", "8g", 0.1951, 0.2978, 0.25], ["F", "8g", 0.2013, 0.0072, 0.25]], "relaxed_in": "r²SCAN+U (U = 1 eV on uranium)", "starting_structure": "a measured one from the Crystallography Open Database"}, "ground_state": {"method": "r²SCAN+U", "program": "dft", "energy_above_hull_meV_per_atom": 8, "magnetic_order": "ferromagnetic", "kind_of_order_is_decided_in_this_method": false}, "notes_on_the_results": {"notes": ["Every transition is moved up by 1.57 eV, which makes the least direct gap 3.44 eV, as in HSE06. That is also its band gap, to within 0.02 eV.", "The transition across r²SCAN+U's least direct gap, at the zone-boundary point k = (0, 1, 0), is forbidden or nearly so: its Kane energy 2|p|²/m is under 0.01 eV. No transition at that point up to 3.0 eV higher has a mean Kane energy of 1 eV.", "Some polarisation reaches 1 per μm at 3.47 eV, and each has done so by 4.90 eV. But they don't all reach it at once until 7.04 eV. By axis, it is first reached at 4.90 eV along a, 3.98 eV along b and 3.47 eV along c.", "Up to 10 eV, the mean ε₂, smoothed, has peaks of 1.1 at 8.5 eV and 0.98 at 9.2 eV.", "In a magnet one shift for all transitions is crude, and those within an ion's own shell, which colour many such crystals, are missing. Its magnetic order, with its orbitals, has less symmetry than the given structure, and so adds to any difference between polarisations. Domains, or warmth, would average that part out. With uranium, spin–orbit coupling could lower the edge by as much as 1.2 eV. If p, d or f levels of uranium form a band edge, spin–orbit coupling mixes them, which can brighten a weak or forbidden transition, though not one that parity forbids, and can shrink the spread between polarisations. r²SCAN+U misplaces the f levels of uranium, so the transitions from or to them are unreliable.", "The remaining notes are on the crystal's structure and ground state.", "The crystal lies 8 meV per atom above another structure of this formula, one built by analogy with a form of K₂UF₆, in space group Immm.", "The magnetic order is undecided, since the lowest states are too close to rank with confidence.", "An order of the f orbitals shifts atoms by up to 0.02 Å, which is averaged out in the structure that is given."]}, "run_times": {"this_property": ["HSE06 single point with band energies, 2 runs (18 atoms, 3×3×3 k-mesh, bands at 5 k-points, spin-polarised): 2.7 to 6.3 min each on 16 vCPUs.", "PBEsol+U single point, 3 runs (18 atoms, 12 k-points, spin-polarised): 10 to 32 s each on 4 vCPUs (AMD EPYC), summing to 64 s.", "PBEsol+U search for the lowest filling of the orbitals (18 atoms, 12 k-points, spin-polarised, light settings): 90 s on 4 vCPUs (AMD EPYC).", "r²SCAN+U single point with independent-particle optics, 2 runs (18 atoms, 180 k-points, spin-polarised): 67 s (1 k-point for the optics, 52 empty bands) and 12 min (88 empty bands) on 16 vCPUs (AMD EPYC).", "Together these used 6.2 vCPU-hours."]}}